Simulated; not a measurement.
{"series": "Binding of C₂H₈N₂, to give Ga(III) with n × ethylenediamine, at a net charge of +3", "what_changes": "the number of ligands, n", "about": "These values are gathered from the members' own records, and the series may have further members that aren't given here. A pair of members is compared in the methods that have both. The methods disagree on it if two put it in opposite orders, each by more than any stated margin, and it's otherwise too close to tell if one is within that margin. Signs are counted likewise. A percentage is null where the mean size is within the margin. Agreement between methods doesn't show that they're right.", "quantities": [{"quantity": "log₁₀ K of binding, with 12 outer waters", "methods_and_checks": ["Single points in def2-TZVPD and SMD water, with any CCSD(T) in a local approximation (DLPNO) and near its basis limit, on B3LYP-D4's structures and vibrations of the lowest forms that a learned potential proposed, at 25 °C. Any CCSD(T) has ωB97M-V's outer waters. All methods share their arrangements, which scatter by about 6 kJ/mol a solute, so small differences between members may be chance. Against 553 binding constants that were measured, or follow from measured constants, ωB97M-V's values with 12 outer waters were 2.5 powers of ten off on average (50% of their mean size), with a mean error of +1.8. The other methods' average misses were: PBE0-D3(BJ) 3.3, r²SCAN-D4 2.9, CCSD(T) 2.5 (on 131). Between like-charged cases that differ only in the ion or the ligand, the 2741 changes were off by 67% of their measured mean size, and 92% of the 1754 of a power of ten or more had the right sign. Within one oxidation state, the 2708 changes were off by 67% of their measured mean size, and 92% of the 1736 of a power of ten or more had the right sign. The check of ωB97M-V, whose marks were 2 powers of ten, 50% and 85%, was missed."], "members": [{"member": "n = 1", "note": "[Ga(H₂O)₆]³⁺ + C₂H₈N₂ ⇌ [Ga(C₂H₈N₂)(H₂O)₄]³⁺ + 2 H₂O. Its record lists a doubt.", "ωB97M-V": 13.1, "PBE0-D3(BJ)": 14.3, "r²SCAN-D4": 12.3, "CCSD(T)": 14.7}, {"member": "n = 2", "note": "[Ga(C₂H₈N₂)(H₂O)₄]³⁺ + C₂H₈N₂ ⇌ [Ga(C₂H₈N₂)₂(H₂O)₂]³⁺ + 2 H₂O. Its record lists a doubt.", "ωB97M-V": 9.8, "PBE0-D3(BJ)": 11.1, "r²SCAN-D4": 8.4, "CCSD(T)": 11.0}, {"member": "n = 3", "note": "[Ga(C₂H₈N₂)₂(H₂O)₂]³⁺ + C₂H₈N₂ ⇌ [Ga(C₂H₈N₂)₃]³⁺ + 2 H₂O. Its record lists a doubt.", "ωB97M-V": 9.3, "PBE0-D3(BJ)": 8.9, "r²SCAN-D4": 6.4}], "agreement": {"margin": 0.5, "all methods": {"on_each_member's_sign": {"agree": 3, "disagree": 0}, "on_each_pair's_order": {"agree": 2, "disagree": 0, "too_close_to_tell": 1}}, "PBE0-D3(BJ) against ωB97M-V": {"on_each_member's_sign": {"agree": 3, "disagree": 0}, "on_each_pair's_order": {"agree": 2, "disagree": 0, "too_close_to_tell": 1}, "mean_difference": 0.7, "mean_absolute_difference_as_percent_of_the_mean_size": 9.0, "mean_absolute_difference_in_changes_between_members_as_percent_of_their_mean_size": 44.7}, "r²SCAN-D4 against ωB97M-V": {"on_each_member's_sign": {"agree": 3, "disagree": 0}, "on_each_pair's_order": {"agree": 2, "disagree": 0, "too_close_to_tell": 1}, "mean_difference": -1.7, "mean_absolute_difference_as_percent_of_the_mean_size": 15.8, "mean_absolute_difference_in_changes_between_members_as_percent_of_their_mean_size": 55.3}, "CCSD(T) against ωB97M-V": {"on_each_member's_sign": {"agree": 2, "disagree": 0}, "on_each_pair's_order": {"agree": 1, "disagree": 0}, "mean_difference": 1.4, "mean_absolute_difference_as_percent_of_the_mean_size": 12.2, "mean_absolute_difference_in_changes_between_members_as_percent_of_their_mean_size": 12.1}}}, {"quantity": "log₁₀ K of binding, with no outer waters", "methods_and_checks": ["Single points in def2-TZVPD and SMD water, with any CCSD(T) in a local approximation (DLPNO) and near its basis limit, on B3LYP-D4's structures and vibrations of the lowest forms that a learned potential proposed, at 25 °C. Each species' form was chosen by ωB97M-V, allowing for outer waters, and so needn't be its lowest without them, or in another method. Against 553 binding constants that were measured, or follow from measured constants, ωB97M-V's values with no outer waters were 9.3 powers of ten off on average (185% of their mean size), with a mean error of +9.3. The other methods' average misses were: PBE0-D3(BJ) 10.0, r²SCAN-D4 10.1, LC-ωPBE-D3(BJ) 10.4, CCSD(T) 9.1 (on 188). Between like-charged cases that differ only in the ion or the ligand, the 2741 changes were off by 121% of their measured mean size, and 93% of the 1754 of a power of ten or more had the right sign. Within one oxidation state, the 2708 changes were off by 120% of their measured mean size, and 93% of the 1736 of a power of ten or more had the right sign. The check of ωB97M-V, whose marks were 2 powers of ten, 50% and 85%, was missed."], "members": [{"member": "n = 1", "note": "[Ga(H₂O)₆]³⁺ + C₂H₈N₂ ⇌ [Ga(C₂H₈N₂)(H₂O)₄]³⁺ + 2 H₂O. Its record lists a doubt.", "ωB97M-V": 17.9, "PBE0-D3(BJ)": 19.4, "r²SCAN-D4": 17.8, "LC-ωPBE-D3(BJ)": 20.5, "CCSD(T)": 19.5}, {"member": "n = 2", "note": "[Ga(C₂H₈N₂)(H₂O)₄]³⁺ + C₂H₈N₂ ⇌ [Ga(C₂H₈N₂)₂(H₂O)₂]³⁺ + 2 H₂O. Its record lists a doubt.", "ωB97M-V": 16.0, "PBE0-D3(BJ)": 17.5, "r²SCAN-D4": 15.8, "LC-ωPBE-D3(BJ)": 18.7, "CCSD(T)": 17.3}, {"member": "n = 3", "note": "[Ga(C₂H₈N₂)₂(H₂O)₂]³⁺ + C₂H₈N₂ ⇌ [Ga(C₂H₈N₂)₃]³⁺ + 2 H₂O. Its record lists a doubt.", "ωB97M-V": 14.3, "PBE0-D3(BJ)": 15.8, "r²SCAN-D4": 14.1, "LC-ωPBE-D3(BJ)": 17.0}], "agreement": {"margin": 0.5, "all methods": {"on_each_member's_sign": {"agree": 3, "disagree": 0}, "on_each_pair's_order": {"agree": 3, "disagree": 0}}, "PBE0-D3(BJ) against ωB97M-V": {"on_each_member's_sign": {"agree": 3, "disagree": 0}, "on_each_pair's_order": {"agree": 3, "disagree": 0}, "mean_difference": 1.5, "mean_absolute_difference_as_percent_of_the_mean_size": 9.3, "mean_absolute_difference_in_changes_between_members_as_percent_of_their_mean_size": 0.0}, "r²SCAN-D4 against ωB97M-V": {"on_each_member's_sign": {"agree": 3, "disagree": 0}, "on_each_pair's_order": {"agree": 3, "disagree": 0}, "mean_difference": -0.167, "mean_absolute_difference_as_percent_of_the_mean_size": 1.0, "mean_absolute_difference_in_changes_between_members_as_percent_of_their_mean_size": 2.8}, "LC-ωPBE-D3(BJ) against ωB97M-V": {"on_each_member's_sign": {"agree": 3, "disagree": 0}, "on_each_pair's_order": {"agree": 3, "disagree": 0}, "mean_difference": 2.67, "mean_absolute_difference_as_percent_of_the_mean_size": 16.6, "mean_absolute_difference_in_changes_between_members_as_percent_of_their_mean_size": 2.8}, "CCSD(T) against ωB97M-V": {"on_each_member's_sign": {"agree": 2, "disagree": 0}, "on_each_pair's_order": {"agree": 1, "disagree": 0}, "mean_difference": 1.45, "mean_absolute_difference_as_percent_of_the_mean_size": 8.6, "mean_absolute_difference_in_changes_between_members_as_percent_of_their_mean_size": 15.8}}}, {"quantity": "the product's shortest bond from the centre to that ligand, in Å", "methods_and_checks": ["B3LYP-D4 in C-PCM water, with no outer waters. Each species' form was chosen by ωB97M-V, allowing for outer waters, and so needn't be its lowest without them, or in another method."], "members": [{"member": "n = 1", "note": "In [Ga(C₂H₈N₂)(H₂O)₄]³⁺.", "B3LYP-D4": 2.037}, {"member": "n = 2", "note": "In [Ga(C₂H₈N₂)₂(H₂O)₂]³⁺.", "B3LYP-D4": 2.057}, {"member": "n = 3", "note": "In [Ga(C₂H₈N₂)₃]³⁺.", "B3LYP-D4": 2.105}]}]}